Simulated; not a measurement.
{"formula": "Sr2TeF2", "space_group": "I4/mmm", "property": "Seebeck coefficient against doping and temperature", "of": {"carriers": "electrons"}, "method": {"name": "Boltzmann equation at a constant relaxation time, on HSE06's bands with spin–orbit coupling, as our own script fitted them to its levels and r²SCAN's", "program": "The DFT code and BoltzTraP2 26.3.1", "known_error": "In our only tests with gaps over 1 eV in r²SCAN, on three oxides and TiCoSb, whose gaps reach 2.2 eV, it fell short of all 14 measured coefficients, typically by a third."}, "notes": ["BoltzTraP2 interpolated the bands from 403 k-points that symmetry leaves distinct, and misses further points near the edges by about 1 meV.", "Each mass is that of one parabolic band with as many electrons and the same conductivity or Seebeck coefficient.", "While one sign of carrier conducts, the coefficient depends on how the relaxation time changes with energy, and not on its length. The second set of values has scattering in proportion to the density of states, which in doped crystals missed measurements by more, nearly always falling short, and sometimes had the wrong sign.", "The highest power factor is sought among the dopings of 10¹⁷ to 10²¹ per cm³ that give the coefficient the carriers' own sign, and leave the Fermi level within 0.5 eV of the gap.", "Doping only moves the Fermi level in the static crystal's bands, which is crude at 10²¹ per cm³. Phonon drag and polarons are left out, and whether the crystal can be so doped or so heated isn't calculated.", "The remaining notes are on the crystal's structure and ground state.", "The gap in r²SCAN is typically 20 to 30% too narrow, by our tests."], "caution": "Some of these results are doubtful; see the notes after them.", "values": {"net_doping_per_cm3": [1e+18, 1e+19, 1e+20, 1e+21], "seebeck_coefficient_microvolt_per_K": {"300 K": [-601, -403, -208, -48], "600 K": [-669, -471, -274, -91], "900 K": [-710, -511, -314, -125]}, "seebeck_coefficient_with_scattering_by_density_of_states_microvolt_per_K": {"300 K": [-585, -388, -198, -41], "600 K": [-656, -458, -261, -78], "900 K": [-693, -495, -297, -106]}, "seebeck_coefficient_by_axis_microvolt_per_K": {"a": {"300 K": [-602, -403, -207, -47], "600 K": [-668, -470, -272, -89], "900 K": [-707, -509, -311, -122]}, "c": {"300 K": [-588, -392, -218, -87], "600 K": [-733, -536, -342, -140], "900 K": [-780, -582, -383, -172]}}, "conductivity_over_relaxation_time_1e18_per_ohm_m_s": {"300 K": [0.022, 0.22, 2.2, 23], "600 K": [0.022, 0.22, 2.2, 23], "900 K": [0.023, 0.23, 2.3, 23]}, "conductivity_over_relaxation_time_by_axis_1e18_per_ohm_m_s": {"a": {"300 K": [0.032, 0.32, 3.2, 33], "600 K": [0.033, 0.33, 3.3, 33], "900 K": [0.033, 0.33, 3.3, 33]}, "c": {"300 K": [0.0012, 0.012, 0.1, 2.6], "600 K": [0.0015, 0.015, 0.16, 2.9], "900 K": [0.0021, 0.022, 0.22, 3.3]}}, "fermi_level_above_the_conduction_band_bottom_eV": {"300 K": [-0.12, -0.06, 0.01, 0.18], "600 K": [-0.29, -0.17, -0.04, 0.17], "900 K": [-0.47, -0.29, -0.1, 0.16]}, "conductivity_mass_in_electron_masses": {"300 K": [1.3, 1.3, 1.3, 1.2], "600 K": [1.3, 1.3, 1.3, 1.2], "900 K": [1.2, 1.2, 1.2, 1.2]}, "seebeck_mass_in_electron_masses": {"300 K": [2.3, 2.3, 2.2, 1.6], "600 K": [2.0, 2.0, 1.9, 1.6], "900 K": [1.8, 1.8, 1.8, 1.6]}, "highest_power_factor_over_relaxation_time_1e10_W_per_m_K2_s": {"300 K": 10, "600 K": 23, "900 K": 37}, "doping_at_that_power_factor_per_cm3": {"300 K": 2e+20, "600 K": 4e+20, "900 K": 7e+20}, "seebeck_coefficient_at_that_power_factor_microvolt_per_K": {"300 K": -158, "600 K": -156, "900 K": -154}, "gap_of_these_bands_eV": 3.09}, "structure": {"cell": {"a": 4.161, "c": 13.18}, "sites": [["Sr", "4e", 0, 0, 0.3534], ["Te", "2a", 0, 0, 0], ["F", "4d", 0, 0.5, 0.25]], "relaxed_in": "r²SCAN", "starting_structure": "a calculated one, made by putting other elements into a structure from the Materials Project or the Crystallography Open Database and relaxing it with the learned potential PET-OMat"}, "ground_state": {"method": "r²SCAN", "program": "dft", "energy_above_hull_meV_per_atom": 16, "magnetic_order": "none"}, "notes_on_the_results": {"notes": ["The bands are r²SCAN's, corrected by a fit to HSE06's own levels at 55 k-points. Near the edges the fit misses a point that is left out of it by about 4 meV, on average.", "The bands have a gap of 3.09 eV, against a gap of 2.79 eV in r²SCAN with spin–orbit coupling.", "Within 0.3 eV of their bottom, the conduction bands have minima at the zone-boundary point k = (0.5, 0.5, 0) (2 valleys) and at the zone-boundary point k = (0, 0, 1) (one valley, 0.07 eV higher). Here k is in the reciprocal axes of the conventional cell. Valleys with a barrier of under 15 meV between them count as one.", "The values without an axis are for grains of all orientations side by side. It can conduct under 5% as well along c as it does at best, so the coefficient there is of little use."]}, "run_times": {"this_property": ["r²SCAN+SOC single point with band energies, 3 runs (5 atoms, 72 k-points): from 11 s (bands at 12 k-points) to 28 s (bands at 48 k-points) on 4 vCPUs (Intel Xeon), summing to 53 s.", "r²SCAN+SOC single point with band energies, 2 runs (5 atoms, 72 k-points): 17 s (bands at 150 k-points) and 28 s (bands at 247 k-points) on 16 vCPUs (Intel Xeon).", "Gaussian-process model of a hybrid's correction to the bands, 3 runs: 1 to 2 s each on 4 vCPUs (AMD EPYC), summing to 4 s.", "HSE06+SOC single point with band energies, 2 runs (5 atoms, 75 k-points, light settings): 59 s (bands at 24 k-points) and 72 s (bands at 19 k-points) on 16 vCPUs (Intel Xeon).", "BoltzTraP2, band interpolation and Boltzmann transport (5 atoms, 5 bands, 403 irreducible k-points): 6 s on 4 vCPUs (AMD EPYC).", "BoltzTraP2, band interpolation and search for valleys (5 atoms, 5 bands, 403 irreducible k-points): 4 s on 4 vCPUs (AMD EPYC).", "Together these used 51 vCPU-minutes."]}}